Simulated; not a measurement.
{"formula": "PtInS", "space_group": "Pmn2_1", "property": "orbital make-up of the electronic states", "method": {"name": "r²SCAN, with Löwdin's projections of the states", "program": "our DFT code", "known_error": "In our tests on 61 crystals, our DFT code and VASP agreed within 0.05 eV on a centre and 1 point on a share nine times in ten, but another choice of orbitals often changes a share by 10 to 60% of itself, and typically moves a centre by 0.1 eV, or by 0.3 for an early metal's d and 0.7 for a metal's p."}, "notes": ["Our DFT code projects the states on free atoms' orbitals, made orthogonal by Löwdin's method, and our own script averages over energy, so counts and shares are approximate.", "A shell's centre is the mean energy of the middle 80% of its filled states, over all its element's atoms, and its marks are the means around their 10% and 90% points. Its count includes its share of the bonds, so a formally empty shell has one too.", "Energies are from the Fermi level, and states are counted down to −12 eV, or −17 for In 5s, In 5p and S 3p. A shell may have gaps between its marks, so its centre is a mean and needn't be a level. Weight in a distant band can pull a mark far out, and the centre too.", "Densities of states are of both spins, and are converged to about 5%, except beside narrow peaks and in dips. Those at the Fermi level are averaged over about 0.1 eV, so beside a steep edge they take in its tail.", "The rest of the states lies in shells that aren't named, such as most elements' outer s, or in no orbital, as between the atoms. Most metals' empty p shells aren't projected on, so their neighbours' counts and shares take in part of that weight.", "These states are calculated without spin–orbit coupling, which would split In 5p and Pt 5d."], "values": {"filled_shells": {"Pt 5d": {"electrons_per_atom": 8.8, "centre_eV": -3.76, "lower_mark_eV": -6.1, "upper_mark_eV": -2.0}, "In 5s": {"electrons_per_atom": 1.2, "centre_eV": -5.76, "lower_mark_eV": -8.3, "upper_mark_eV": -1.9}, "In 5p": {"electrons_per_atom": 1.7, "centre_eV": null, "lower_mark_eV": null, "upper_mark_eV": -1.0}, "S 3p": {"electrons_per_atom": 4.5, "centre_eV": -4.61, "lower_mark_eV": -7.2, "upper_mark_eV": -1.5}}, "states_at_the_fermi_level_per_eV_per_atom": 0.26, "mean_states_per_eV_per_atom_in_ranges_from_the_fermi_level": {"−1.5 to 0 eV": 0.3, "−0.3 to 0 eV": 0.22, "0 to 0.3 eV": 0.32, "0 to 1.5 eV": 0.32}, "shares_at_the_fermi_level_percent": {"In 5p": 31, "Pt 5d": 23, "S 3p": 22, "In 5s": 13, "the rest": 11}, "states_at_the_fermi_level_per_eV_per_atom_of_its_element": {"Pt 5d": 0.18, "In 5s": 0.097, "In 5p": 0.24, "S 3p": 0.17}}, "structure": {"cell": {"a": 10.73, "b": 5.285, "c": 6.365}, "sites": [["Pt", "2a", 0, 0.2304, 0], ["Pt", "4b", 0.1661, 0.7247, 0.4501], ["In", "2a", 0, 0.3892, 0.6107], ["In", "4b", 0.1602, 0.913, 0.8349], ["S", "2a", 0, 0.9997, 0.3468], ["S", "4b", 0.1754, 0.5313, 0.087]], "relaxed_in": "r²SCAN", "starting_structure": "a calculated one from the Alexandria database"}, "ground_state": {"method": "r²SCAN", "program": "our DFT code", "energy_above_hull_meV_per_atom": 70, "magnetic_order": "none"}, "notes_on_the_results": {"notes": ["Part of In 5p lies far down, among the s bands, which pull its lower mark down to −11.2 eV, and can pull its centre too, which comes out at −4.27 eV, so neither is given as a value.", "Within 1.5 eV of the Fermi level the density of states, per eV and atom and averaged over about 0.1 eV, is highest (0.60) at −1.40 eV. Within 1.5 eV of the Fermi level it is lowest (0.014) at −0.70 eV."]}, "run_times": {"this_property": ["Our DFT code, r²SCAN single point with density of states (18 atoms, 168 k-points, 858-point k-mesh for the density of states): 2.8 min on 16 vCPUs (Intel Xeon)."]}}